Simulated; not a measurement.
{"formula": "Cs3PrTb2S6", "space_group": "C2/m", "property": "orbital make-up of the electronic states", "method": {"name": "r²SCAN+rVV10, with Löwdin's projections of the states", "program": "our DFT code", "known_error": "In our tests on 61 crystals, our DFT code and VASP agreed within 0.05 eV on a centre and 1 point on a share nine times in ten, but another choice of orbitals often changes a share by 10 to 60% of itself, and typically moves a centre by 0.1 eV, or by 0.3 for an early metal's d and 0.7 for a metal's p."}, "notes": ["Our DFT code projects the states on free atoms' orbitals, made orthogonal by Löwdin's method, and our own script averages over energy, so counts and shares are approximate.", "A shell's centre is the mean energy of the middle 80% of its filled states, over all its element's atoms, and its marks are the means around their 10% and 90% points. Its count includes its share of the bonds, so a formally empty shell has one too.", "Energies are from the valence-band top, and states are counted down to −17 eV. A shell may have gaps between its marks, so its centre is a mean and needn't be a level. Weight in a distant band can pull a mark far out, and the centre too.", "The shares of the highest filled and the lowest empty state are means over any states that are degenerate with them. Those within 0.3 eV can differ, since a flatter band nearby can outweigh that state.", "The rest of the states lies in shells that aren't named, such as most elements' outer s, or in no orbital, as between the atoms. Most metals' empty p shells aren't projected on, so their neighbours' counts and shares take in part of that weight.", "The empty d shell of Cs isn't projected on, so the other atoms' shares take in part of that weight.", "The d shells of Pr and Tb are wide enough to take in part of the neighbours' states, so their weight in the filled states can be too high.", "These states are calculated without spin–orbit coupling, which would split Cs 5p.", "The remaining notes are on the crystal's structure and ground state.", "Pr and Tb are calculated as trivalent, with their 4f electrons held in the core, so those moments and levels are left out. Their PAW files are pslibrary's, regenerated with an added f projector that was set by agreement with VASP.", "The gap in r²SCAN+rVV10 is usually too narrow, but the 4f levels that are left out, above all Pr's and Tb's, can really lie inside a wide gap, and make the real one narrower still."], "structure": {"cell": {"a": 7.154, "b": 12.392, "c": 8.385, "beta": 106.52}, "sites": [["Cs", "2a", 0, 0, 0], ["Cs", "4g", 0, 0.3351, 0], ["Pr", "2d", 0, 0.5, 0.5], ["Tb", "4h", 0, 0.1668, 0.5], ["S", "4i", 0.2186, 0, 0.6851], ["S", "8j", 0.2336, 0.3284, 0.6859]], "relaxed_in": "r²SCAN+rVV10", "starting_structure": "a calculated one from the Alexandria database"}, "values": {"filled_shells": {"Cs 5p": {"electrons_per_atom": 6.0, "centre_eV": -7.89, "lower_mark_eV": -8.5, "upper_mark_eV": -7.6}, "Pr 5d": {"electrons_per_atom": 1.8, "centre_eV": null, "lower_mark_eV": null, "upper_mark_eV": -1.0}, "Tb 5d": {"electrons_per_atom": 1.8, "centre_eV": null, "lower_mark_eV": null, "upper_mark_eV": -1.0}, "S 3p": {"electrons_per_atom": 4.9, "centre_eV": -1.28, "lower_mark_eV": -2.3, "upper_mark_eV": -0.4}}, "shares_within_0.3_eV_of_the_valence_band_top_percent": {"S 3p": 94, "Tb 5d": 1, "Pr 5d": 1, "the rest": 4}, "shares_within_0.3_eV_of_the_conduction_band_bottom_percent": {"Tb 5d": 36, "Pr 5d": 27, "S 3p": 6, "the rest": 31}, "shares_of_the_highest_filled_state_percent": {"S 3p": 98, "the rest": 2}, "shares_of_the_lowest_empty_state_percent": {"Tb 5d": 36, "Pr 5d": 26, "S 3p": 5, "the rest": 33}}, "ground_state": {"method": "r²SCAN+rVV10", "program": "our DFT code", "energy_above_hull_meV_per_atom": 6, "magnetic_order_without_4f_moments": "none"}, "notes_on_the_results": {"notes": ["Part of Pr 5d lies far down, among the s bands, which pull its lower mark down to −10.8 eV, and can pull its centre too, which comes out at −2.57 eV, so neither is given as a value.", "Part of Tb 5d lies far down, among the s bands, which pull its lower mark down to −11.0 eV, and can pull its centre too, which comes out at −2.66 eV, so neither is given as a value.", "The highest energy at which Cs 5p holds most of the states is −7.48 eV, and the next band begins 4.60 eV above that."]}, "run_times": {"this_property": ["Our DFT code, r²SCAN+rVV10 single point with density of states (12 atoms, 48 k-points, 567-point k-mesh for the density of states): 44 s on 16 vCPUs (Intel Xeon)."]}}